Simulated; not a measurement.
{"material": "amorphous SiO₂/largely crystalline HfO₂ with an oxide layer of 50% Sc and 50% Ta, at 10.9×10¹⁴ cations/cm²", "family": "thinner and thicker dipole layers between amorphous silica and largely crystalline hafnia", "design": {"dopant": "Ta", "codopant": "Sc", "share": 50, "cations": 12}, "added_cations_1e14_per_cm2": {"Sc": 5.44, "Ta": 5.44}, "method": "Learned potentials made this structure. NEP89 quenched the two films, and PET-MAD relaxed them, and then, with every mass set to 25 u, melted the middle of the stack at 5000 K, held it at 3200 K for 4.5 ps, cooled it to 1400 K in 9 ps and then to 100 K, and relaxed it. r²SCAN at 500 eV (PAW, Γ point, dipole correction) then relaxed it for up to 12 steps, towards 0.12 eV/Å. Atoms tagged 0 stayed where the potentials put them, and those tagged 2 moved as one body. The undoped stacks' and crystalline oxides' values were calculated beforehand in the DFT code, with the same PAW files. A threshold shift is the vacuum step of a blank, which is the same stack with a layer of HfO₂, less this stack's. The blank's layer has as many cations as this one. What HSE06 adds to the blank is taken from a blank with eight. No cell was tested for whether bonds still join the silica to the hafnia.", "check_against_measurements": "At this dose the method failed its check. With La, Al and Y, mean shifts from the blank were 0.37 V off, where predicting no shift gives 0.29, though the three came out in the measured order. From the stack with no layer, which wasn't the check's zero, they were 0.20 V off. The measured values were interpolated or scaled from other doses, and the other elements and quantities are unchecked at this one. Measured with Sc alone, in other stacks: −0.05 V for a whole film of its oxide, with fixed charge taken out (Adachi et al., ECS Transactions 11(4), 157, 2007). Measured with Ta alone, in other stacks: about +0.1 V from a cap of unknown dose (Sato et al., VLSI Symposium 2008).", "limits": "There is no silicon channel, gate metal or fixed charge, and the layer was put at the interface by hand. The potentials have no explicit long-range electrostatics. PET-MAD's energies favour large dipoles more than r²SCAN's do, so it probably exaggerates differences between layers. The slab's free faces can set its gap. The melt's height is fixed by an assumed volume for each oxide, which the added thickness mostly repeats.", "note": "This is one small glass. Its step scatters from glass to glass by 0.6 to 1.2 V, depending on the layer, so only the mean of many is a prediction. A state's shares are as the DFT code divides it among the atoms, and another division would give other shares.", "zero_of_the_shifts": "The blank only adds HfO₂ to HfO₂, which should shift nothing, yet its vacuum step lies 0.41 ± 0.05 V from that of the stack with no layer, for an unknown cause. So the zero of these shifts is unsure by about that much, and those from the blank were mostly more negative than the measured ones. This layer's mean shift is negative from the blank and positive from the stack with no layer, so the calculation doesn't show which way it moves a threshold.", "threshold_shift_of_all_cells_V": {"mean": -0.111, "standard_error": 0.075, "cells": 128, "mean_from_the_stack_with_no_layer": 0.299}, "r2SCAN": {"vacuum_step_hafnia_less_silica_eV": -2.573, "slab_gap_eV": 3.789, "highest_filled_state_shares": {"Si": 0.02, "O": 0.95, "Hf": 0.01, "Ta": 0.0, "Sc": 0.02}, "lowest_empty_state_shares": {"Si": 0.0, "O": 0.39, "Hf": 0.61, "Ta": 0.0, "Sc": 0.0}, "threshold_shift_V": 0.644, "largest_force_left_eV_per_angstrom": 0.087, "dopants": {"Sc": {"effective_coordination_number": 4.98, "oxygen_bond_angstrom": 2.091, "share_of_its_oxygens_on_Si": 0.35, "share_of_its_oxygens_on_Hf": 0.43}, "Ta": {"effective_coordination_number": 4.68, "oxygen_bond_angstrom": 1.918, "share_of_its_oxygens_on_Si": 0.23, "share_of_its_oxygens_on_Hf": 0.38}}, "Si_O_Si_bridges": 42, "oxygens_on_one_Si": 12, "O_O_bonds": 0}, "structure_from_the_learned_potentials": {"cell_angstrom": [10.5, 10.5, 31.0], "elements": "Si Si O O Si O O Si O Si Si Si O O O O Si Si O O O O Si O O O O O Si O Si O O O O O Si O Si O Si O O O O O O O O O Si O Si Si Si Si O Si O O O O O Si Si O O O O O O Si O Hf O Hf O O O O O O O O O Hf O Hf Hf O O O O O O Hf Hf O Hf Hf O O O O O O Hf Hf O Hf Hf Hf O O Hf O Hf O O Hf O Hf O O Hf Hf O Hf O O O O O O Hf O O O O Hf O Hf O O O O Ta O Sc O O O Sc O O O O O O Sc O Ta O Ta Sc O O O O O Ta O O Sc O Ta Ta O Sc O", "tags": "011000010001101000101101010110100101011010111000000101110001111011010101222121111121211212211212111121122221112122212222222212112221112211221111111111111111111111111111111111111111", "positions_angstrom": [[4.136, 7.156, 6.508], [6.967, 9.239, 12.712], [7.769, 2.126, 11.005], [8.192, 3.64, 8.827], [0.783, 10.255, 6.16], [3.46, 0.611, 9.192], [5.888, 6.121, 8.727], [5.424, 4.931, 13.0], [10.328, 5.417, 8.105], [1.398, 2.364, 6.654], [1.23, 7.497, 6.079], [8.52, 5.41, 12.568], [7.56, 8.527, 11.35], [1.045, 3.868, 6.23], [3.244, 2.633, 10.666], [9.166, 0.664, 9.025], [3.33, 0.616, 7.585], [4.938, 7.411, 9.124], [7.019, 5.333, 13.141], [4.761, 0.127, 7.046], [6.646, 2.315, 13.295], [9.664, 4.854, 13.553], [5.347, 4.935, 7.705], [3.174, 0.154, 11.742], [4.253, 4.158, 8.614], [7.191, 8.507, 14.165], [7.31, 9.97, 7.261], [1.346, 6.835, 10.032], [9.094, 7.982, 11.119], [4.71, 5.647, 6.389], [8.621, 3.318, 10.328], [0.608, 2.029, 8.035], [0.932, 1.259, 5.525], [1.165, 0.805, 10.307], [3.703, 7.352, 8.067], [2.876, 5.119, 10.861], [5.804, 9.42, 7.33], [5.185, 4.274, 11.465], [0.248, 4.979, 14.713], [8.168, 1.87, 6.88], [0.015, 1.516, 9.438], [9.794, 10.191, 6.757], [7.865, 0.077, 12.763], [5.378, 9.547, 12.593], [6.625, 3.085, 16.151], [0.265, 6.257, 5.636], [1.03, 7.616, 7.709], [5.348, 8.243, 6.261], [2.071, 10.156, 7.179], [5.714, 8.797, 8.833], [7.937, 3.423, 7.253], [10.152, 2.816, 10.308], [8.584, 0.428, 7.504], [2.751, 1.103, 10.526], [3.971, 4.052, 10.35], [2.638, 6.712, 10.994], [6.418, 3.913, 7.076], [10.377, 4.962, 6.543], [2.784, 7.264, 5.652], [4.086, 7.381, 10.521], [10.274, 8.975, 11.665], [8.533, 4.668, 11.15], [9.298, 2.139, 13.223], [0.256, 6.779, 8.874], [3.979, 10.22, 13.087], [9.145, 6.848, 12.258], [2.973, 2.084, 6.955], [9.427, 7.472, 9.595], [0.846, 8.879, 5.309], [1.525, 0.987, 15.747], [8.918, 4.305, 6.298], [7.877, 1.67, 12.562], [3.597, 0.314, 25.627], [10.217, 7.312, 24.163], [6.083, 2.062, 23.863], [8.771, 5.674, 21.541], [6.08, 5.561, 23.87], [6.944, 2.495, 20.873], [6.545, 0.272, 15.904], [3.636, 10.405, 17.567], [5.737, 3.955, 18.381], [1.987, 8.064, 16.492], [0.832, 9.06, 23.871], [2.423, 0.098, 20.92], [0.829, 5.562, 23.877], [9.286, 5.413, 17.859], [7.079, 0.864, 18.557], [2.304, 2.063, 25.255], [6.066, 0.524, 20.172], [8.845, 3.811, 25.632], [8.806, 2.067, 23.668], [9.287, 1.222, 15.867], [5.367, 9.106, 20.095], [3.559, 2.069, 23.671], [4.846, 8.391, 15.538], [10.216, 3.812, 24.16], [3.381, 1.876, 21.576], [0.983, 4.575, 17.978], [0.714, 3.744, 19.758], [8.762, 1.944, 21.555], [6.082, 9.061, 23.868], [10.018, 5.68, 15.991], [7.043, 5.066, 20.826], [3.557, 9.06, 23.675], [3.595, 3.811, 25.63], [8.803, 5.561, 23.675], [2.303, 5.56, 25.26], [3.673, 8.936, 21.304], [3.774, 6.04, 16.643], [9.012, 9.035, 21.568], [2.302, 9.06, 25.258], [0.727, 0.427, 19.868], [8.845, 0.314, 25.622], [8.844, 7.312, 25.633], [7.552, 9.06, 25.256], [0.147, 7.218, 18.032], [10.22, 0.312, 24.155], [6.404, 3.81, 25.681], [3.554, 5.561, 23.673], [7.554, 2.063, 25.252], [3.594, 7.311, 25.628], [4.97, 0.312, 24.157], [6.406, 0.314, 25.681], [1.154, 3.81, 25.687], [3.481, 5.822, 21.575], [7.552, 5.56, 25.258], [7.757, 7.601, 20.87], [6.296, 7.166, 19.525], [1.157, 0.313, 25.681], [1.154, 7.314, 25.691], [6.404, 7.312, 25.684], [0.649, 3.404, 14.956], [4.748, 0.294, 22.018], [7.686, 0.074, 21.293], [4.966, 3.811, 24.156], [8.806, 9.058, 23.673], [1.913, 5.272, 20.458], [9.651, 3.813, 21.95], [0.832, 2.064, 23.868], [4.966, 7.31, 24.157], [0.447, 10.108, 17.905], [7.858, 1.967, 17.119], [10.02, 7.242, 22.056], [9.883, 1.96, 19.899], [5.951, 8.229, 17.766], [4.824, 7.333, 22.044], [0.042, 1.662, 14.587], [4.104, 0.902, 14.118], [1.768, 6.02, 16.819], [1.677, 5.779, 14.741], [3.852, 2.725, 16.52], [1.698, 1.925, 18.642], [1.103, 7.257, 20.136], [1.672, 2.648, 21.148], [4.418, 3.855, 21.866], [8.84, 3.504, 17.901], [9.878, 5.43, 19.884], [10.457, 9.058, 20.196], [4.966, 4.081, 14.341], [3.416, 7.169, 14.42], [4.779, 5.745, 19.966], [2.686, 1.399, 17.109], [4.606, 2.068, 19.98], [0.998, 9.036, 13.133], [5.494, 2.07, 14.773], [2.062, 7.362, 12.387], [4.573, 6.299, 13.194], [2.887, 8.096, 19.41], [10.116, 0.374, 22.002], [0.81, 0.382, 13.331], [5.678, 3.87, 20.176], [2.271, 7.486, 21.778], [7.596, 6.282, 18.322], [4.993, 4.386, 16.492], [2.924, 9.142, 13.766], [6.657, 8.949, 15.976], [0.033, 8.692, 16.8], [0.184, 8.624, 14.723], [3.815, 8.39, 17.46], [8.623, 8.709, 16.607]]}, "structure_after_r2SCAN": {"cell_angstrom": [10.5, 10.5, 31.0], "elements": "Si Si O O Si O O Si O Si Si Si O O O O Si Si O O O O Si O O O O O Si O Si O O O O O Si O Si O Si O O O O O O O O O Si O Si Si Si Si O Si O O O O O Si Si O O O O O O Si O Hf O Hf O O O O O O O O O Hf O Hf Hf O O O O O O Hf Hf O Hf Hf O O O O O O Hf Hf O Hf Hf Hf O O Hf O Hf O O Hf O Hf O O Hf Hf O Hf O O O O O O Hf O O O O Hf O Hf O O O O Ta O Sc O O O Sc O O O O O O Sc O Ta O Ta Sc O O O O O Ta O O Sc O Ta Ta O Sc O", "tags": "011000010001101000101101010110100101011010111000000101110001111011010101222121111121211212211212111121122221112122212222222212112221112211221111111111111111111111111111111111111111", "positions_angstrom": [[4.136, 7.156, 6.508], [6.987, 9.174, 12.614], [7.806, 2.101, 10.936], [8.192, 3.64, 8.827], [0.783, 10.255, 6.16], [3.46, 0.611, 9.192], [5.888, 6.121, 8.727], [5.527, 4.856, 12.932], [10.328, 5.417, 8.105], [1.398, 2.364, 6.654], [1.23, 7.497, 6.079], [8.597, 5.366, 12.519], [7.543, 8.449, 11.252], [1.045, 3.868, 6.23], [3.268, 2.61, 10.689], [9.166, 0.664, 9.025], [3.33, 0.616, 7.585], [4.938, 7.411, 9.124], [7.127, 5.216, 13.161], [4.761, 0.127, 7.046], [6.679, 2.222, 13.185], [9.832, 4.766, 13.36], [5.347, 4.935, 7.705], [3.221, 0.14, 11.727], [4.253, 4.158, 8.614], [7.289, 8.401, 14.028], [7.31, 9.97, 7.261], [1.364, 6.77, 10.008], [9.089, 7.938, 11.08], [4.71, 5.647, 6.389], [8.65, 3.316, 10.302], [0.608, 2.029, 8.035], [0.932, 1.259, 5.525], [1.171, 0.795, 10.311], [3.703, 7.352, 8.067], [2.933, 5.071, 10.867], [5.804, 9.42, 7.33], [5.269, 4.213, 11.403], [0.419, 4.831, 14.519], [8.168, 1.87, 6.88], [0.023, 1.509, 9.434], [9.794, 10.191, 6.757], [7.898, -0.002, 12.638], [5.404, 9.492, 12.549], [6.762, 2.947, 15.98], [0.265, 6.257, 5.636], [1.03, 7.616, 7.709], [5.348, 8.243, 6.261], [2.071, 10.156, 7.179], [5.714, 8.797, 8.833], [7.937, 3.423, 7.253], [10.183, 2.823, 10.298], [8.584, 0.428, 7.504], [2.759, 1.089, 10.526], [4.016, 4.006, 10.33], [2.664, 6.649, 10.943], [6.418, 3.913, 7.076], [10.377, 4.962, 6.543], [2.784, 7.264, 5.652], [4.083, 7.378, 10.515], [10.29, 8.929, 11.572], [8.53, 4.69, 11.08], [9.352, 2.038, 13.122], [0.256, 6.779, 8.874], [4.001, 10.14, 13.059], [9.157, 6.842, 12.26], [2.973, 2.084, 6.955], [9.421, 7.435, 9.57], [0.846, 8.879, 5.309], [1.607, 0.857, 15.63], [8.918, 4.305, 6.298], [7.924, 1.592, 12.466], [3.848, 0.083, 25.418], [10.468, 7.081, 23.954], [6.334, 1.832, 23.654], [9.004, 5.45, 21.332], [6.331, 5.33, 23.662], [7.207, 2.272, 20.669], [6.668, 0.136, 15.774], [3.797, 10.211, 17.377], [5.962, 3.733, 18.217], [2.12, 7.877, 16.312], [1.082, 8.829, 23.662], [2.674, -0.12, 20.723], [1.08, 5.332, 23.668], [9.452, 5.175, 17.673], [7.312, 0.617, 18.383], [2.555, 1.832, 25.046], [6.32, 0.297, 19.996], [9.096, 3.58, 25.423], [9.057, 1.836, 23.459], [9.399, 1.036, 15.703], [5.616, 8.883, 19.92], [3.81, 1.838, 23.462], [4.979, 8.262, 15.397], [10.467, 3.581, 23.951], [3.624, 1.644, 21.372], [1.176, 4.349, 17.773], [0.958, 3.523, 19.551], [9.019, 1.726, 21.349], [6.332, 8.83, 23.659], [10.19, 5.5, 15.816], [7.251, 4.862, 20.677], [3.808, 8.829, 23.466], [3.846, 3.581, 25.421], [9.054, 5.33, 23.466], [2.554, 5.33, 25.051], [3.912, 8.716, 21.1], [3.926, 5.924, 16.521], [9.254, 8.805, 21.354], [2.553, 8.83, 25.05], [0.967, 0.22, 19.682], [9.096, 0.084, 25.413], [9.095, 7.081, 25.424], [7.803, 8.829, 25.047], [0.319, 7.004, 17.879], [10.471, 0.081, 23.946], [6.655, 3.58, 25.472], [3.805, 5.33, 23.464], [7.804, 1.832, 25.043], [3.845, 7.08, 25.419], [5.22, 0.082, 23.948], [6.657, 0.083, 25.472], [1.405, 3.579, 25.478], [3.71, 5.593, 21.367], [7.802, 5.33, 25.049], [8.033, 7.372, 20.622], [6.502, 6.943, 19.343], [1.408, 0.082, 25.472], [1.405, 7.083, 25.482], [6.654, 7.082, 25.475], [0.797, 3.259, 14.747], [4.995, 0.064, 21.829], [7.944, -0.146, 21.109], [5.217, 3.581, 23.947], [9.057, 8.827, 23.464], [2.126, 5.076, 20.257], [9.901, 3.591, 21.765], [1.083, 1.833, 23.659], [5.217, 7.079, 23.948], [0.603, 9.912, 17.756], [7.972, 1.775, 16.918], [10.27, 7.009, 21.85], [10.131, 1.76, 19.704], [6.116, 8.003, 17.596], [5.073, 7.097, 21.837], [0.143, 1.525, 14.429], [4.124, 0.755, 14.173], [1.919, 5.833, 16.646], [1.85, 5.616, 14.574], [4.01, 2.61, 16.392], [1.946, 1.714, 18.471], [1.327, 7.046, 19.963], [1.937, 2.449, 20.952], [4.666, 3.629, 21.678], [9.004, 3.282, 17.694], [10.067, 5.16, 19.678], [10.717, 8.839, 20.025], [5.037, 4.007, 14.258], [3.52, 7.071, 14.316], [4.987, 5.513, 19.764], [2.877, 1.216, 16.897], [4.859, 1.836, 19.792], [1.041, 8.892, 13.019], [5.546, 1.982, 14.664], [2.072, 7.252, 12.344], [4.709, 6.244, 13.086], [3.101, 7.9, 19.24], [10.374, 0.156, 21.797], [0.905, 0.252, 13.208], [5.92, 3.637, 20.003], [2.522, 7.262, 21.598], [7.752, 6.032, 18.118], [5.154, 4.272, 16.368], [2.969, 9.021, 13.676], [6.796, 8.81, 15.843], [0.166, 8.491, 16.664], [0.249, 8.459, 14.608], [3.976, 8.188, 17.285], [8.754, 8.518, 16.482]]}, "run_times": ["melt and quench of 2 cells with the learned potential PET-MAD, 64 runs (180 atoms): 2,666 to 7,675 s each on 4 vCPUs (AMD EPYC, Intel Xeon).", "r²SCAN relaxation, 128 runs (180 atoms): 144 to 955 s each on 16 vCPUs (AMD EPYC, Intel Xeon).", "HSE06 single point, 4 runs (180 atoms): 532 to 933 s each on 16 vCPUs (AMD EPYC)."]}